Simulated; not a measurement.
{"formula": "BiCuS2", "space_group": "Pnma", "property": "surface energy and band edges", "of": {"face": "(0 0 1)", "termination": "S, with Cu at 0.13 Å beneath it as cut"}, "method": {"name": "r²SCAN+rVV10 on a slab, with HSE06 for the band edges that are marked so", "program": "dft", "known_error": "In our tests on ten faces, ionisation energies were on average 0.4 eV off in HSE06 and 0.8 in r²SCAN, and up to 1.1 and 1.7 too low (MgO), and seven faces' affinities 0.3 and 0.4 eV off on average, and up to 0.9 and 1.2; the surface energy is untested."}, "notes": ["The cut breaks 8.3 Cu–S (2.28 Å) bonds per nm², for the two new faces together.", "The slab is bare and stoichiometric. A learned potential (PET-OMat) chose its cut and starting positions, from which r²SCAN+rVV10 relaxed it, with its middle held. A reconstruction may have been missed.", "The remaining notes are on the crystal's structure and ground state.", "r²SCAN+rVV10 puts Cu's and Ag's filled d levels too high, so such a compound's gap is typically 0.6 to 1.1 eV too narrow, and can close.", "With spin–orbit coupling a gap in r²SCAN+rVV10 is usually too narrow, so it needn't be nearer the real one than the gap without."], "values": {"surface_energy_J_per_m2": 0.4, "ionisation_energy_eV": 5.41, "electron_affinity_eV": 4.69, "ionisation_energy_hse06_eV": 5.9, "electron_affinity_hse06_eV": 4.6, "gap_at_face_eV": 0.72, "tensile_surface_stress_averaged_over_directions_N_per_m": 0.0, "outer_atoms_move_out_from_slab_middle_A": {"S": 0.14}}, "structure": {"cell": {"a": 6.18, "b": 3.891, "c": 14.362}, "sites": [["Bi", "4c", 0.2323, 0.25, 0.0623], ["Cu", "4c", 0.2443, 0.25, 0.8285], ["S", "4c", 0.1389, 0.25, 0.4011], ["S", "4c", 0.377, 0.25, 0.6804]], "relaxed_in": "r²SCAN+rVV10", "starting_structure": "a measured one from the Crystallography Open Database", "slab": {"atoms": 32, "thickness_A": 28.7, "surface_cell": {"a": 3.89, "b": 6.18, "gamma": 90.0}}}, "ground_state": {"method": "r²SCAN+rVV10", "program": "dft", "energy_above_hull_meV_per_atom": 0, "magnetic_order": "none"}, "notes_on_the_results": {"notes": ["The values leave out spin–orbit coupling, which takes the crystal's gap from 0.72 to 0.55 eV, and can move both band edges."]}, "run_times": {"this_property": ["The learned potential PET-OMat, first guess at the structure, which DFT may not use (16 atoms): 8 s on 4 vCPUs (Intel Xeon).", "The learned potential PET-OMat, screening and relaxations of candidate slabs, 3 runs (at most 128 atoms): from 44 s (1 face) to 7.9 min (14 faces) on 16 vCPUs, summing to 10 min.", "r²SCAN+rVV10 relaxation in a fixed cell, 6 runs (cell with vacuum): from 20 s (16 atoms, 24 k-points, 4 steps) to 2.8 min (80 atoms, 12 k-points, 8 steps) on 16 vCPUs, summing to 6.6 min.", "r²SCAN+rVV10 single point, 3 runs (16 atoms): from 17 s (15 k-points, cell with vacuum) to 35 s (40 k-points, cell with vacuum) on 4 vCPUs (AMD EPYC), summing to 79 s.", "r²SCAN+rVV10 single point, 9 runs: from 9 s (16 atoms, 120 k-points) to 90 s (80 atoms, 16 k-points, cell with vacuum) on 16 vCPUs (AMD EPYC), summing to 4.8 min.", "r²SCAN+rVV10 single point with band energies, 3 runs (cell with vacuum): from 62 s (48 atoms, 16 k-points, bands at 21 k-points) to 2.2 min (80 atoms, 16 k-points, bands at 15 k-points) on 16 vCPUs (AMD EPYC), summing to 4.4 min.", "r²SCAN+rVV10 single point with band energies (16 atoms, 64 k-points, bands at 1 k-point): 26 s on 4 vCPUs (AMD EPYC).", "HSE06 single point with band energies (16 atoms, 64 k-points, bands at 5 k-points): 33 s on 32 vCPUs (AMD EPYC).", "HSE06 single point, 3 runs (cell with vacuum): from 2.6 min (16 atoms, 15 k-points) to 2.0 h (48 atoms, 5 k-points) on 16 vCPUs (AMD EPYC), summing to 2.4 h.", "Together these used 46 vCPU-hours.", "These runs were for 3 cuts of its faces together."]}}